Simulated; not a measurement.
{"formula": "CaBeO2", "space_group": "P3_121", "property": "relaxed structure and formation energy", "method": {"name": "r²SCAN", "program": "dft", "known_error": "On oxides and halides in our tests, it missed measured formation enthalpies by 0.07 eV per atom and volumes by 1% on average. Its competing phases and elements may have used any of our builds. Put on one zero, their energies agreed within 0.13 meV per atom in nine of ten, but about one magnetic run in fifty ended in another state."}, "notes": ["A learned potential took the relaxation's first steps, and DFT finished it. No distortion of lower symmetry was looked for, except any that an order of spins or orbitals brings, so the crystal may be unstable against one.", "The hull is built from a list of measured and predicted phases of these elements, in the same method. Most of those were relaxed by a learned potential and then loosely by DFT, which in a few left the potential's cell as it was.", "The formation energy is relative to fcc Ca, hcp Be and O₂ molecules.", "Our list of phases has no other structure of this formula, so none was compared.", "The gap in r²SCAN is typically 20 to 30% too narrow, by our tests."], "values": {"formation_energy_eV_per_atom": -3.065, "energy_above_hull_meV_per_atom": 33, "cohesive_energy_eV_per_atom": 5.96, "band_gap_eV": 5.87, "gap_is_direct": false, "least_direct_gap_eV": 6.05, "density_g_per_cm3": 3.21, "volume_Å3_per_atom": 10.48, "magnetic_order": "none", "dimensions_of_bonding": 3, "is_polar": false, "nearest_neighbours_Å": {"Be–O": 1.61, "Ca–O": 2.35}, "neighbours": {"Ca": "8 O at 2.35 to 2.75 Å and 2 Be at 2.65 Å", "Be": "4 O (2 at 1.61 and 2 at 1.70 Å) [BeO₄ tetrahedron, angles 103 to 123°]", "O": "2 Be at 1.61 and 1.70 Å (150° apart) and 4 Ca at 2.35 to 2.75 Å"}, "shortest_distances_of_other_pairs_Å": {"Be–Be": 3.2, "Ca–Ca": 3.42}, "lowest_mixture_of_other_formulas": [{"formula": "BeO", "space_group": "P6_3mc", "share_of_atoms": 0.5, "formation_energy_eV_per_atom": -2.978, "structure_is_from": "the Materials Project"}, {"formula": "CaO", "space_group": "Fm-3m", "share_of_atoms": 0.5, "formation_energy_eV_per_atom": -3.219, "structure_is_from": "the Materials Project"}], "energy_above_that_mixture_meV_per_atom": 33}, "structure": {"cell": {"a": 5.043, "c": 5.709}, "sites": [["Ca", "3a", 0.3486, 0, "1/3"], ["Be", "3b", 0.4397, 0, "5/6"], ["O", "6c", 0.1476, 0.7231, 0.9618]], "relaxed_in": "r²SCAN", "before_relaxation": {"source": "a calculated one, made by putting other elements into a structure from the Materials Project or the Crystallography Open Database and relaxing it with the learned potential PET-OMat", "space_group": "P3_121", "cell": {"a": 5.082, "c": 5.777}, "sites": [["Ca", "3a", 0.3491, 0, "1/3"], ["Be", "3b", 0.4398, 0, "5/6"], ["O", "6c", 0.1463, 0.723, 0.9609]]}}, "notes_on_the_results": {"notes": ["Through its 8 O, Ca shares faces with 4 Ca and 2 Be, edges with 2 Ca and 4 Be, and corners with 8 Ca and 2 Be. Through its 4 O, Be shares faces with 2 Ca, edges with 4 Ca, and corners with 2 Ca and 4 Be (Be–O–Be 150°).", "The relaxed crystal is itself among the listed phases, one from Alexandria.", "No moments survive from a start with parallel spins.", "The band gap is indirect, from K to Γ. The least direct gap lies at Γ."]}, "run_times": {"relaxation_and_ground_state": ["r²SCAN single point, 2 runs (12 atoms): 8 s (100 k-points, spin-polarised) and 10 s (448 k-points) on 4 vCPUs (Intel Xeon).", "r²SCAN relaxation (12 atoms, 100 k-points, 5 steps): 9 s on 4 vCPUs (Intel Xeon 6975P-C).", "r²SCAN single point with band energies, 2 runs (12 atoms, 100 k-points): 7 s (bands at 75 k-points) and 8 s (bands at 6 k-points) on 4 vCPUs.", "Together these used 2.8 vCPU-minutes."]}}